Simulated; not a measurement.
{"formula": "Mn2Pd3O8", "space_group": "C2/m", "property": "magnetocrystalline anisotropy and orbital moments", "method": {"name": "r²SCAN with spin–orbit coupling, in the projected form, by second variation", "program": "dft", "known_error": "On insulators with first-row d³ or high-spin d⁵ ions in our tests, it missed the measured anisotropy by up to 0.35 meV per magnetic atom. On eight of those in the DFT code, second variation missed by up to 0.13 meV, which was half of that crystal's measured value, and gave the wrong sign for one with a tiny anisotropy. r²SCAN has no unique form for spins that can tilt. On 60 random magnets with small cells, in the DFT code but with older PAW data and coarser k-meshes, the spin–orbit part in its multicollinear form, which we trust less, differed from the projected form's by a median of 21%, and had the other sign for 6. In the projected form, second variation came within 10% of self-consistent runs for 56 of the 58 of those that had both."}, "notes": ["The anisotropy is for 0 K, and includes the dipolar energy. We haven't tested the orbital moments against measurements.", "An element's sites are numbered as they come in the structure.", "The remaining notes are on the crystal's structure and ground state.", "In our tests on oxides of divalent Mn or Ni, the gap in r²SCAN with a U was mostly too narrow, by up to 1.8 eV.", "r²SCAN+U can choose the wrong magnetic order, or give one to a crystal that really has none."], "caution": "Some of these results are doubtful; see the notes after them.", "structure": {"cell": {"a": 10.185, "b": 5.988, "c": 5.169, "beta": 104.13}, "sites": [["Mn", "4i", 0.2918, 0, 0.8887], ["Pd", "2a", 0, 0, 0], ["Pd", "4h", 0, 0.2523, 0.5], ["O", "4i", 0.1034, 0, 0.3825], ["O", "4i", 0.3948, 0, 0.6021], ["O", "8j", 0.1186, 0.2267, 0.8742]], "relaxed_in": "r²SCAN+U (U = 1.7 eV on Mn)", "starting_structure": "a calculated one from the Alexandria database"}, "values": {"anisotropy_constant_MJ_per_m3": 0.26, "anisotropy_energy_meV_per_magnetic_atom": 0.12, "easy_axis": "[1 0 0.63]", "hard_axis": "[−0.04 0 1]", "direction_is_clear_of_the_known_error": false, "orbital_moments_μB": {"spins along [1 0 0.63]": {"Mn": -0.003}, "spins along b": {"Mn": -0.002}}}, "ground_state": {"method": "r²SCAN+U", "program": "dft", "energy_above_hull_meV_per_atom": 116, "magnetic_order": "antiferromagnetic"}, "notes_on_the_results": {"notes": ["In the calculated order, spins are opposed in all of the Mn–Mn pairs at 3.39 Å and in all at 4.11 Å. The real crystal's pattern can be another.", "Spin–orbit coupling is added to the collinear state by second variation. In r²SCAN the spin moments within atomic spheres are Mn ±3.92, O1 ±0.03, O3 ±0.04 μB. This calculation leaves out the U, so its moments and gap differ from the ground state's. Without spin–orbit coupling, and on a rough k-mesh, the gap is about 0.8 eV.", "The easiest direction comes out as [1 0 0.63]. Spins along b cost 0.124 meV per magnetic atom more, and along [−0.04 0 1], the hardest, 0.196. The barrier between the first two is K = 0.260 MJ/m³, to within about 0.024 from the k-points and their smearing. In our tests on insulators semilocal functionals have missed by as much as this K, so which direction is easiest is in some doubt.", "In meV per magnetic atom, the energy along b less that along [1 0 0.63] is made of +0.081 from spin–orbit coupling in second variation and +0.043 from the dipolar fields between the atoms (without a sample's shape). Half the change in each element's spin–orbit energy is Mn +0.039, Pd +0.045, O −0.005. That splits what two elements cause together equally between them, and would add up to the first part if second order were exact.", "Orbital moments are means over a site's atoms, projected on orthogonalised (Löwdin) atomic orbitals, in second variation, and positive where parallel to the atom's spin.", "The dipolar part is summed over the spin density of the run without spin–orbit coupling. It leaves out each atom's field on itself, taking an atom to be all the points that lie nearest to it.", "In its projected form, r²SCAN sees the spin density only along the direction that is being tested, so a tilt of the spins away from that direction has no exchange field.", "The finest k-mesh has 1,080 points, with a smearing of 0.05 eV. The directions are compared by their free energies at that smearing. The PAW data and the cutoff, of 594 eV, are the defaults of the DFT code."]}, "run_times": {"this_property": ["r²SCAN single point, 2 runs (13 atoms, spin-polarised): 29 s (75 k-points) and 37 s (135 k-points) on 4 vCPUs (Intel Xeon).", "NumPy and SciPy, dipolar sum over the spin density: 11 s on 4 vCPUs (Intel Xeon).", "r²SCAN single point with force-theorem magnetic anisotropy, continued from the converged state (13 atoms, 135 k-points, 1,080-point k-mesh for the non-self-consistent bands, spin-polarised): 6.5 min on 4 vCPUs (Intel Xeon).", "Together these used 31 vCPU-minutes."]}}